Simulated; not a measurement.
{"title": "In dissolved in Mo₃Si", "series": ["Guests in Mo₃Si, between the sites", "Guests in Mo₃Si, on the Mo site", "Guests in Mo₃Si, on the Si site", "In in silicides, between the sites", "In in silicides, on a metal's site", "In in silicides, on a non-metal's site"], "method": "Plane-wave PAW DFT in our DFT code, in a neutral periodic cell of the ideal crystal, of fixed size, at 0 K, with no zero-point energy or spin–orbit coupling. The learned potential PET-MAD-S 1.6 proposed starting structures, and gives none of the values. r²SCAN relaxed them with quicker settings: a 2×2×2 k-mesh, a smearing of 0.2 eV, coarser grids, larger cores for a host's late metals, and plane waves that fade out around 390 eV. r²SCAN's energies are single points at those structures, on a 5×5×5 mesh (interpolated from a coarser one) with that cutoff at 450 eV and a search for lower electronic and magnetic states, and are extrapolated from a smearing of 0.1 eV to none. PBEsol, RPBE and optB86b-vdW gave single points on the coarse mesh, with spin only where r²SCAN has moments and with those structures stretched to each one's own lattice, and take r²SCAN's correction for the mesh.", "definitions": "A solution energy is that of putting one guest atom in the crystal, and is positive where that costs energy. The guest comes from body-centred tetragonal In. A removed host atom goes to a reservoir at either of two limits. Each is where the host meets that pure element (body-centred cubic Mo; diamond-cubic Si) or, if that comes first, where the other element's vacancies cost nothing. Each method has its own limits, which are named as in r²SCAN. These are outer bounds, which ignore antisites, the host's other compounds and any that the guest would form. A relaxation volume is by how much the defect would swell a free crystal, from the cell's pressure. The strain energy is roughly what that swelling would take off the solution energy, and hasn't been taken off. A route's highest saddle includes the making of any vacancy, and so is its activation energy in equilibrium, along its easiest direction. Routes and sites that aren't listed aren't compared, and may be lower.", "known_errors": "These solution energies haven't been checked against measurements. Interstitials' barriers in compounds haven't been checked against measurements. In compounds, activation energies were on average 51% off the measured ones, and 9 of 10 were too high. That misses our mark for the values. In tests, a final mesh 1.6 times as dense moved 9 solution energies by 0.03 eV on average (0.9% of their size, and 0.06 eV at most). Cells of twice the size moved 15 solution energies by 0.05 eV on average (1.4% of their size, and 0.19 eV at most). VASP in our DFT code's place moved 9 solution energies by 0.01 eV on average (0.3% of their size, and 0.03 eV at most).", "doubts": ["Some of these results are doubtful; see the notes after them."], "host": {"name": "Mo₃Si", "structure": "Cr₃Si type (A15)", "space_group": "Pm-3n (223)", "r²SCAN lattice constants, Å": [4.884, 4.884, 4.884], "r²SCAN bulk modulus, GPa": 264, "supercell": "128 sites, at least 13.81 Å from their images", "formation energy, eV per atom": {"r²SCAN": -0.33, "PBEsol": -0.37, "RPBE": -0.31, "optB86b-vdW": -0.31}, "r²SCAN mean Bader charges, e": {"Mo": 0.21, "Si": -0.62}, "r²SCAN chemical potentials, in eV from the pure elements'": {"Mo-rich": {"Mo": 0.0, "Si": -1.32}, "Si-rich": {"Mo": -0.44, "Si": 0.0}}}, "sites": {"on the Mo site": {"solution energy, eV": {"against pure Mo": {"r²SCAN": 3.27, "PBEsol": 3.27, "RPBE": 3.32, "optB86b-vdW": 3.28}, "Mo-rich": {"r²SCAN": 3.27, "PBEsol": 3.27, "RPBE": 3.32, "optB86b-vdW": 3.28}, "Si-rich": {"r²SCAN": 2.83, "PBEsol": 2.78, "RPBE": 2.91, "optB86b-vdW": 2.87}}, "agreement": "r²SCAN, PBEsol, RPBE and optB86b-vdW put its value against pure Mo from 3.27 to 3.32 eV, a spread of 2% of r²SCAN's value.", "in r²SCAN": {"guest's nearest atoms' distances, Å": {"Mo": [2.55, 2.55, 3.0, 3.0, 3.0, 3.01, 3.01, 3.01, 3.01, 3.01], "Si": [2.78, 2.79, 2.79, 2.79]}, "guest's Bader charge, e": 0.3, "guest's Bader volume, Å³": 14.6, "guest's moment, μB": 0.0, "relaxation volume, Å³": 6.5, "those distances in the perfect crystal, Å": {"Mo": [2.44, 2.44, 2.99, 2.99, 2.99, 2.99, 2.99, 2.99, 2.99, 2.99], "Si": [2.73, 2.73, 2.73, 2.73]}, "guest's distance from the site, Å": 0.0, "largest move of a host atom, Å": 0.11, "strain energy of the fixed cell, eV": 0.02, "atoms around the guest (x y z from it, Å)": "Mo 2.55 0.01 0.00; Mo -2.55 0.01 0.00; Si 1.26 -2.48 0.00; Si -1.25 0.00 -2.49; Si 1.26 2.49 0.00; Si -1.25 0.00 2.49; Mo -1.23 -2.44 -1.23; Mo -1.23 -2.44 1.23; Mo 1.24 -1.23 -2.45; Mo -1.23 2.45 -1.23; Mo 1.24 -1.23 2.45; Mo -1.23 2.45 1.23; Mo 1.24 1.23 -2.45; Mo 1.24 1.23 2.45"}}, "on the Si site": {"solution energy, eV": {"against pure Si": {"r²SCAN": 2.11, "PBEsol": 2.25, "RPBE": 2.26, "optB86b-vdW": 2.09}, "Mo-rich": {"r²SCAN": 0.78, "PBEsol": 0.77, "RPBE": 1.03, "optB86b-vdW": 0.87}, "Si-rich": {"r²SCAN": 2.11, "PBEsol": 2.25, "RPBE": 2.26, "optB86b-vdW": 2.09}}, "agreement": "r²SCAN, PBEsol, RPBE and optB86b-vdW put its value against pure Si from 2.09 to 2.26 eV, a spread of 8% of r²SCAN's value.", "in r²SCAN": {"guest's nearest atoms' distances, Å": {"Mo": [2.8, 2.8, 2.8, 2.8, 2.8, 2.8, 2.8, 2.8, 2.8, 2.8, 2.8, 2.8]}, "guest's Bader charge, e": -0.19, "guest's Bader volume, Å³": 15.7, "guest's moment, μB": 0.0, "relaxation volume, Å³": 7.7, "those distances in the perfect crystal, Å": {"Mo": [2.73, 2.73, 2.73, 2.73, 2.73, 2.73, 2.73, 2.73, 2.73, 2.73, 2.73, 2.73]}, "guest's distance from the site, Å": 0.0, "largest move of a host atom, Å": 0.07, "strain energy of the fixed cell, eV": 0.03, "atoms around the guest (x y z from it, Å)": "Mo 2.51 1.24 0.00; Mo 1.24 0.00 2.51; Mo 1.24 0.00 -2.51; Mo -2.51 -1.24 0.00; Mo -1.24 0.00 2.51; Mo 2.51 -1.24 0.00; Mo -1.24 0.00 -2.51; Mo -2.51 1.24 0.00; Mo 0.00 -2.51 1.24; Mo 0.00 2.51 1.24; Mo 0.00 2.51 -1.24; Mo 0.00 -2.51 -1.24"}}, "added, as an interstitial": {"solution energy, eV": {"r²SCAN": 7.94, "PBEsol": 7.86, "RPBE": 7.57, "optB86b-vdW": 7.6}, "agreement": "r²SCAN, PBEsol, RPBE and optB86b-vdW put it from 7.57 to 7.94 eV, a spread of 5% of r²SCAN's value.", "in r²SCAN": {"form": "The guest is on a site of Si, 0.05 Å from its centre. Empty or shared site: Mo (2.8 Å from the guest). An atom of Mo (2.7 Å from the guest) lies off the sites, 2.24 Å from an atom of Si. An atom of Si (3.2 Å from the guest) lies off the sites, 2.3 Å from an atom of Mo.", "guest's nearest atoms' distances, Å": {"Mo": [2.67, 2.76, 2.77, 2.77, 2.81, 2.81, 2.82, 2.82, 2.83, 2.84, 2.97, 2.99], "Si": [3.24]}, "guest's Bader charge, e": -0.1, "guest's Bader volume, Å³": 15.7, "guest's moment, μB": 0.0, "relaxation volume, Å³": 28.3, "atoms around the guest (x y z from it, Å)": "Mo -1.53 -1.78 -1.28; Mo 2.48 -0.04 1.21; Mo 1.21 2.49 -0.03; Mo -0.04 1.20 2.50; Mo -0.02 1.21 -2.54; Mo 1.10 -2.58 -0.07; Mo -1.28 2.51 -0.02; Mo 2.51 -0.02 -1.28; Mo -2.54 -0.03 1.23; Mo -0.02 -1.28 2.54; Mo -2.70 0.33 -1.19; Mo 0.31 -1.24 -2.70; Si -1.23 -2.91 0.70", "strain energy of the fixed cell, eV": 0.35}}}, "compared": {"Mo-rich": {"lowest of these sites": {"r²SCAN": "Si site", "PBEsol": "Si site", "RPBE": "Si site", "optB86b-vdW": "Si site"}, "each route's highest saddle over the guest on its lowest site, eV": {"as an interstitial": {"r²SCAN": 10.03, "PBEsol": 9.87, "RPBE": 9.3, "optB86b-vdW": 9.49}, "by Mo vacancies": {"r²SCAN": 6.61, "PBEsol": 6.65, "RPBE": 5.96, "optB86b-vdW": 6.25}}, "lowest of these routes": {"r²SCAN": "by Mo vacancies", "PBEsol": "by Mo vacancies", "RPBE": "by Mo vacancies", "optB86b-vdW": "by Mo vacancies"}}, "Si-rich": {"lowest of these sites": {"r²SCAN": "Si site", "PBEsol": "Si site", "RPBE": "Si site", "optB86b-vdW": "Si site"}, "each route's highest saddle over the guest on its lowest site, eV": {"as an interstitial": {"r²SCAN": 8.71, "PBEsol": 8.39, "RPBE": 8.07, "optB86b-vdW": 8.27}, "by Mo vacancies": {"r²SCAN": 4.41, "PBEsol": 4.18, "RPBE": 3.92, "optB86b-vdW": 4.22}}, "lowest of these routes": {"r²SCAN": "by Mo vacancies", "PBEsol": "by Mo vacancies", "RPBE": "by Mo vacancies", "optB86b-vdW": "by Mo vacancies"}}}, "notes_on_the_results": {"doubts": ["The route by Mo vacancies has doubts, which its own record lists."]}, "run_times": ["r²SCAN relaxation of the perfect supercell, in our DFT code (128 atoms): 153 s on 16 vCPUs (Intel Xeon).", "r²SCAN single points at the full cutoff, on the fine mesh with a search for lower electronic states, and on the coarse mesh, in our DFT code, 7 runs (128 to 129 atoms): 40 to 70 s each on one H100.", "single points in PBEsol, RPBE, optB86b-vdW, in our DFT code, 4 runs (128 to 129 atoms): 11 to 27 s each on one H100.", "relaxations of a reference crystal or molecule in each functional, in our DFT code, 8 runs (1 to 8 atoms): 5 to 21 s each on 8 vCPUs (AMD EPYC).", "a search for single sites' forms with the learned potential PET-MAD-S 1.6, which only proposes structures, 2 runs (128 atoms): 105 to 135 s each on 4 vCPUs (AMD EPYC).", "r²SCAN relaxations of one site, in our DFT code, 2 runs (128 atoms): 119 to 121 s each on 8 vCPUs (AMD EPYC 9755).", "a search for forms and paths with the learned potential PET-MAD-S 1.6, which only proposes structures, 2 runs (129 atoms): 3,119 to 3,513 s each on 8 vCPUs (AMD EPYC).", "a stretch of the search for the lowest path, which is many r²SCAN relaxations and elastic bands, in our DFT code (129 atoms): 1,880 s on one H100."]}